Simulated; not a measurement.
{"material": "amorphous Al₀.₆Si₀.₄O₁.₀₃N₀.₄₄ on GaN", "family": "amorphous insulators on GaN and silicon carbide", "design": {"channel": "GaN", "host": "Al", "guest": "Si", "share": 0.4, "nitrogen": 0.3}, "what": "one periodic stack of amorphous Al₀.₆Si₀.₄O₁.₀₃N₀.₄₄ and GaN(0001), with two interfaces", "formula": "Al33Ga120H18N147O62Si22", "method": "Quenched from the melt with the learned potential PET-MAD, and partly relaxed in r²SCAN with the channel's inner planes held. The barriers use this stack's line-up, HSE06 edges for the channel, and dielectric-dependent PBE0 edges for the vibrating glass. The channel is two mirrored halves, whose backs are capped with hydrogen and face each other across a gap.", "check_against_measurements": {"summary": "Barriers for holes were compared with 18 photoemission values from three groups, mostly of simple oxides on GaN. A change of insulator within one group's values was 0.63 eV off, against 1.03 eV for predicting no change, but among the metal oxides alone it was hardly better than predicting no change. Barriers for electrons failed the same check (1.6 eV off, no better than no change), and oxynitrides, the interface's own dipole and the other properties are unchecked.", "properties": {"barrier for holes": {"bar": "missed, with an error in a change of 0.63 eV, where 0.5 was allowed and predicting no change gives 1.03", "least_change_taken_as_resolved": "0.65 eV"}}, "failed": {"barrier for electrons": "an error in a change of 1.63 eV, against a bar of 0.50 and 1.60 for predicting no change"}}, "known_limit": "Against 12 measured cases on GaN and SiC, ten of this method's conduction edges were within about 0.8 eV, as often high as low. MgO's was about 3 eV too low, and that of an oxide of Al and Ti 1.5 eV too high. So a change in the barrier for electrons between insulators was no better than predicting none.", "caveats": ["By our own rule, a cell is partly crystallised if its cations' strongest Bragg peak is over half a perfect crystal's. Glassy ones have 0.15 to 0.4 of it, and some lie between.", "The hybrid's gaps of these glasses can miss those of real films by about 2 eV either way. Silica's is 9.9 eV against a measured 8.9 (Afanas'ev and Stesmans, 2000), and MgO's barriers on GaN are 2.3 eV for holes and 0.1 for electrons, against a measured 1.2 and 2.8 (Supardan and colleagues, 2019)."], "against_photoemission": "This very pair wasn't compared. In the check's Al₂O₃ on GaN, the insulator's conduction edge over the channel's valence edge is 0.13 eV above the median of 3 series of measurements (whose values span 0.8 eV), and the barrier for holes is within 0.1 eV of the median of 2 series of measurements (whose values span 0.8 eV). In the check's Al₀.₆₄Ti₀.₃₆O₁.₆₈ on GaN, the insulator's conduction edge over the channel's valence edge is 1.55 eV above one group's measured value, and the barrier for holes is 0.66 eV above one group's measured value. Nitrogen moves the valence edge, and this design may miss by another amount.", "quench_ps": 13.8, "partly_crystallised": false, "strongest_bragg_peak_of_the_cations": 0.173, "barriers_ev": {"electrons": 2.494, "holes": 0.65}, "r2scan_gap_at_one_k_point_ev": 0.26, "largest_force_left_ev_angstrom": 0.074, "structure_from_learned_potential": {"lattice_angstrom": [[9.567, 5.524, 0.0], [-9.567, 5.524, 0.0], [0.0, 0.0, 48.05]], "sites_fractional": [["Ga", 0.0018, 0.4944, 0.5843], ["Ga", 0.1679, 0.8298, 0.5826], ["Ga", 0.0057, 0.9983, 0.5838], ["Ga", 0.1704, 0.3294, 0.5856], ["Ga", 0.3356, 0.6631, 0.584], ["Ga", 0.3359, 0.1687, 0.5837], ["Ga", 0.5052, 0.5001, 0.5847], ["Ga", 0.6714, 0.8351, 0.5867], ["Ga", 0.5009, 0.9975, 0.5812], ["Ga", 0.6693, 0.3314, 0.5838], ["Ga", 0.8351, 0.6598, 0.5884], ["Ga", 0.8395, 0.1662, 0.5818], ["N", 0.1683, 0.6617, 0.5709], ["N", 0.3335, 0.9999, 0.5701], ["N", 0.1706, 0.1658, 0.5695], ["N", 0.3358, 0.4975, 0.5712], ["N", 0.5009, 0.83, 0.5708], ["N", 0.5037, 0.3326, 0.5705], ["N", 0.6736, 0.668, 0.5719], ["N", 0.8371, 0.9975, 0.5711], ["N", 0.6697, 0.1646, 0.5698], ["N", 0.8369, 0.4978, 0.571], ["N", 0.9983, 0.8257, 0.5718], ["N", 0.0061, 0.3331, 0.5701], ["Ga", 0.1668, 0.6654, 0.5299], ["Ga", 0.333, 0.0006, 0.5295], ["Ga", 0.1672, 0.167, 0.5297], ["Ga", 0.3335, 0.499, 0.5304], ["Ga", 0.5004, 0.8321, 0.53], ["Ga", 0.5004, 0.3335, 0.53], ["Ga", 0.6684, 0.667, 0.5311], ["Ga", 0.8334, 0.9987, 0.5302], ["Ga", 0.6673, 0.1673, 0.5294], ["Ga", 0.834, 0.5007, 0.5304], ["Ga", 0.9984, 0.8313, 0.5306], ["Ga", 0.0016, 0.3339, 0.5298], ["N", 0.0, 0.5, 0.5165], ["N", 0.1667, 0.8333, 0.5165], ["N", 0.0, 0.0, 0.5165], ["N", 0.1667, 0.3333, 0.5165], ["N", 0.3333, 0.6667, 0.5165], ["N", 0.3333, 0.1667, 0.5165], ["N", 0.5, 0.5, 0.5165], ["N", 0.6667, 0.8333, 0.5165], ["N", 0.5, 0.0, 0.5165], ["N", 0.6667, 0.3333, 0.5165], ["N", 0.8333, 0.6667, 0.5165], ["N", 0.8333, 0.1667, 0.5165], ["Ga", 0.0, 0.5, 0.4758], ["Ga", 0.1667, 0.8333, 0.4758], ["Ga", 0.0, 0.0, 0.4758], ["Ga", 0.1667, 0.3333, 0.4758], ["Ga", 0.3333, 0.6667, 0.4758], ["Ga", 0.3333, 0.1667, 0.4758], ["Ga", 0.5, 0.5, 0.4758], ["Ga", 0.6667, 0.8333, 0.4758], ["Ga", 0.5, 0.0, 0.4758], ["Ga", 0.6667, 0.3333, 0.4758], ["Ga", 0.8333, 0.6667, 0.4758], ["Ga", 0.8333, 0.1667, 0.4758], ["N", 0.1667, 0.6667, 0.4625], ["N", 0.3333, 1.0, 0.4625], ["N", 0.1667, 0.1667, 0.4625], ["N", 0.3333, 0.5, 0.4625], ["N", 0.5, 0.8333, 0.4625], ["N", 0.5, 0.3333, 0.4625], ["N", 0.6667, 0.6667, 0.4625], ["N", 0.8333, 1.0, 0.4625], ["N", 0.6667, 0.1667, 0.4625], ["N", 0.8333, 0.5, 0.4625], ["N", 0.0, 0.8333, 0.4625], ["N", 1.0, 0.3333, 0.4625], ["Ga", 0.1667, 0.6667, 0.4218], ["Ga", 0.3333, 1.0, 0.4218], ["Ga", 0.1667, 0.1667, 0.4218], ["Ga", 0.3333, 0.5, 0.4218], ["Ga", 0.5, 0.8333, 0.4218], ["Ga", 0.5, 0.3333, 0.4218], ["Ga", 0.6667, 0.6667, 0.4218], ["Ga", 0.8333, 1.0, 0.4218], ["Ga", 0.6667, 0.1667, 0.4218], ["Ga", 0.8333, 0.5, 0.4218], ["Ga", 0.0, 0.8333, 0.4218], ["Ga", 1.0, 0.3333, 0.4218], ["N", 0.0, 0.5, 0.4084], ["N", 0.1667, 0.8333, 0.4084], ["N", 0.0, 0.0, 0.4084], ["N", 0.1667, 0.3333, 0.4084], ["N", 0.3333, 0.6667, 0.4084], ["N", 0.3333, 0.1667, 0.4084], ["N", 0.5, 0.5, 0.4084], ["N", 0.6667, 0.8333, 0.4084], ["N", 0.5, 0.0, 0.4084], ["N", 0.6667, 0.3333, 0.4084], ["N", 0.8333, 0.6667, 0.4084], ["N", 0.8333, 0.1667, 0.4084], ["Ga", 0.0, 0.5, 0.3677], ["Ga", 0.1667, 0.8333, 0.3677], ["Ga", 0.0, 0.0, 0.3677], ["Ga", 0.1667, 0.3333, 0.3677], ["Ga", 0.3333, 0.6667, 0.3677], ["Ga", 0.3333, 0.1667, 0.3677], ["Ga", 0.5, 0.5, 0.3677], ["Ga", 0.6667, 0.8333, 0.3677], ["Ga", 0.5, 0.0, 0.3677], ["Ga", 0.6667, 0.3333, 0.3677], ["Ga", 0.8333, 0.6667, 0.3677], ["Ga", 0.8333, 0.1667, 0.3677], ["N", 0.1667, 0.6667, 0.3544], ["N", 0.3333, 1.0, 0.3544], ["N", 0.1667, 0.1667, 0.3544], ["N", 0.3333, 0.5, 0.3544], ["N", 0.5, 0.8333, 0.3544], ["N", 0.5, 0.3333, 0.3544], ["N", 0.6667, 0.6667, 0.3544], ["N", 0.8333, 1.0, 0.3544], ["N", 0.6667, 0.1667, 0.3544], ["N", 0.8333, 0.5, 0.3544], ["N", 0.0, 0.8333, 0.3544], ["N", 1.0, 0.3333, 0.3544], ["H", 0.3333, 1.0, 0.3332], ["H", 0.1667, 0.1667, 0.3332], ["H", 0.3333, 0.5, 0.3332], ["H", 0.5, 0.8333, 0.3332], ["H", 0.6667, 0.6667, 0.3332], ["H", 0.6667, 0.1667, 0.3332], ["H", 0.8333, 0.5, 0.3332], ["H", 0.0, 0.8333, 0.3332], ["H", 1.0, 0.3333, 0.3332], ["Ga", 0.0129, 0.5227, 0.998], ["Ga", 0.1677, 0.8455, 0.0027], ["Ga", 0.9715, 0.0019, 0.9966], ["Ga", 0.1693, 0.342, 0.999], ["Ga", 0.3391, 0.6717, 0.0022], ["Ga", 0.3303, 0.1736, 0.001], ["Ga", 0.5022, 0.5113, 1.0], ["Ga", 0.6795, 0.8387, 0.0017], ["Ga", 0.5082, 0.0118, 0.9978], ["Ga", 0.6678, 0.3422, 0.002], ["Ga", 0.8346, 0.6802, 0.0029], ["Ga", 0.8465, 0.1738, 0.9987], ["N", 0.1766, 0.6816, 0.0146], ["N", 0.3405, 0.0088, 0.0119], ["N", 0.1588, 0.1659, 0.011], ["N", 0.3338, 0.5034, 0.0142], ["N", 0.5067, 0.8433, 0.0114], ["N", 0.4972, 0.3385, 0.0137], ["N", 0.6675, 0.6698, 0.0164], ["N", 0.827, 0.0101, 0.0175], ["N", 0.6739, 0.1752, 0.0108], ["N", 0.8386, 0.508, 0.0128], ["N", 0.0023, 0.8456, 0.0137], ["N", 0.0049, 0.3503, 0.0117], ["Ga", 0.1673, 0.6674, 0.0548], ["Ga", 0.3351, 0.0013, 0.0541], ["Ga", 0.1637, 0.1656, 0.0529], ["Ga", 0.3334, 0.4994, 0.0544], ["Ga", 0.502, 0.8353, 0.0536], ["Ga", 0.4994, 0.3346, 0.0543], ["Ga", 0.6665, 0.6668, 0.0555], ["Ga", 0.8334, 0.0009, 0.0557], ["Ga", 0.6689, 0.1671, 0.0533], ["Ga", 0.835, 0.5011, 0.0539], ["Ga", 0.9997, 0.8356, 0.0543], ["Ga", 0.0004, 0.3355, 0.0531], ["N", 0.0, 0.5, 0.0674], ["N", 0.1667, 0.8333, 0.0674], ["N", 0.0, 0.0, 0.0674], ["N", 0.1667, 0.3333, 0.0674], ["N", 0.3333, 0.6667, 0.0674], ["N", 0.3333, 0.1667, 0.0674], ["N", 0.5, 0.5, 0.0674], ["N", 0.6667, 0.8333, 0.0674], ["N", 0.5, 0.0, 0.0674], ["N", 0.6667, 0.3333, 0.0674], ["N", 0.8333, 0.6667, 0.0674], ["N", 0.8333, 0.1667, 0.0674], ["Ga", 0.0, 0.5, 0.1081], ["Ga", 0.1667, 0.8333, 0.1081], ["Ga", 0.0, 0.0, 0.1081], ["Ga", 0.1667, 0.3333, 0.1081], ["Ga", 0.3333, 0.6667, 0.1081], ["Ga", 0.3333, 0.1667, 0.1081], ["Ga", 0.5, 0.5, 0.1081], ["Ga", 0.6667, 0.8333, 0.1081], ["Ga", 0.5, 0.0, 0.1081], ["Ga", 0.6667, 0.3333, 0.1081], ["Ga", 0.8333, 0.6667, 0.1081], ["Ga", 0.8333, 0.1667, 0.1081], ["N", 0.1667, 0.6667, 0.1214], ["N", 0.3333, 1.0, 0.1214], ["N", 0.1667, 0.1667, 0.1214], ["N", 0.3333, 0.5, 0.1214], ["N", 0.5, 0.8333, 0.1214], ["N", 0.5, 0.3333, 0.1214], ["N", 0.6667, 0.6667, 0.1214], ["N", 0.8333, 1.0, 0.1214], ["N", 0.6667, 0.1667, 0.1214], ["N", 0.8333, 0.5, 0.1214], ["N", 0.0, 0.8333, 0.1214], ["N", 1.0, 0.3333, 0.1214], ["Ga", 0.1667, 0.6667, 0.1622], ["Ga", 0.3333, 1.0, 0.1622], ["Ga", 0.1667, 0.1667, 0.1622], ["Ga", 0.3333, 0.5, 0.1622], ["Ga", 0.5, 0.8333, 0.1622], ["Ga", 0.5, 0.3333, 0.1622], ["Ga", 0.6667, 0.6667, 0.1622], ["Ga", 0.8333, 1.0, 0.1622], ["Ga", 0.6667, 0.1667, 0.1622], ["Ga", 0.8333, 0.5, 0.1622], ["Ga", 0.0, 0.8333, 0.1622], ["Ga", 1.0, 0.3333, 0.1622], ["N", 0.0, 0.5, 0.1755], ["N", 0.1667, 0.8333, 0.1755], ["N", 0.0, 0.0, 0.1755], ["N", 0.1667, 0.3333, 0.1755], ["N", 0.3333, 0.6667, 0.1755], ["N", 0.3333, 0.1667, 0.1755], ["N", 0.5, 0.5, 0.1755], ["N", 0.6667, 0.8333, 0.1755], ["N", 0.5, 0.0, 0.1755], ["N", 0.6667, 0.3333, 0.1755], ["N", 0.8333, 0.6667, 0.1755], ["N", 0.8333, 0.1667, 0.1755], ["Ga", 0.0, 0.5, 0.2162], ["Ga", 0.1667, 0.8333, 0.2162], ["Ga", 0.0, 0.0, 0.2162], ["Ga", 0.1667, 0.3333, 0.2162], ["Ga", 0.3333, 0.6667, 0.2162], ["Ga", 0.3333, 0.1667, 0.2162], ["Ga", 0.5, 0.5, 0.2162], ["Ga", 0.6667, 0.8333, 0.2162], ["Ga", 0.5, 0.0, 0.2162], ["Ga", 0.6667, 0.3333, 0.2162], ["Ga", 0.8333, 0.6667, 0.2162], ["Ga", 0.8333, 0.1667, 0.2162], ["N", 0.1667, 0.6667, 0.2295], ["N", 0.3333, 1.0, 0.2295], ["N", 0.1667, 0.1667, 0.2295], ["N", 0.3333, 0.5, 0.2295], ["N", 0.5, 0.8333, 0.2295], ["N", 0.5, 0.3333, 0.2295], ["N", 0.6667, 0.6667, 0.2295], ["N", 0.8333, 1.0, 0.2295], ["N", 0.6667, 0.1667, 0.2295], ["N", 0.8333, 0.5, 0.2295], ["N", 0.0, 0.8333, 0.2295], ["N", 1.0, 0.3333, 0.2295], ["H", 0.3333, 1.0, 0.2508], ["H", 0.1667, 0.1667, 0.2508], ["H", 0.3333, 0.5, 0.2508], ["H", 0.5, 0.8333, 0.2508], ["H", 0.6667, 0.6667, 0.2508], ["H", 0.6667, 0.1667, 0.2508], ["H", 0.8333, 0.5, 0.2508], ["H", 0.0, 0.8333, 0.2508], ["H", 1.0, 0.3333, 0.2508], ["Al", 0.6756, 0.532, 0.9512], ["O", 0.438, 0.5121, 0.7117], ["N", 0.2724, 0.0169, 0.9101], ["O", 0.5934, 0.8689, 0.9528], ["O", 0.3263, 0.6479, 0.6252], ["Si", 0.0132, 0.7247, 0.9495], ["N", 0.6081, 0.6777, 0.67], ["O", 0.1492, 0.1352, 0.6682], ["N", 0.6145, 0.8099, 0.8026], ["O", 0.2245, 0.879, 0.7166], ["Si", 0.1603, 0.5271, 0.8853], ["Al", 0.6907, 0.968, 0.8224], ["Al", 0.2537, 0.4896, 0.8287], ["O", 0.2046, 0.988, 0.7641], ["O", 0.1064, 0.9799, 0.817], ["N", 0.1453, 0.2933, 0.6244], ["O", 0.007, 0.5101, 0.7231], ["O", 0.7256, 0.5676, 0.9166], ["Al", 0.6113, 0.0701, 0.8655], ["N", 0.1034, 0.3668, 0.8079], ["Al", 0.6966, 0.4066, 0.9022], ["N", 0.2647, 0.4857, 0.8675], ["O", 0.752, 0.4645, 0.8676], ["O", 0.0021, 0.4476, 0.8762], ["O", 0.212, 0.8277, 0.6203], ["N", 0.6733, 0.3261, 0.6246], ["O", 0.8126, 0.559, 0.7673], ["Al", 0.7825, 0.9579, 0.9453], ["O", 0.8793, 0.9578, 0.6759], ["O", 0.3385, 0.9816, 0.6688], ["Al", 0.9725, 0.5926, 0.7493], ["Si", 0.8384, 0.4713, 0.6364], ["O", 0.033, 0.0759, 0.7758], ["O", 0.6633, 0.024, 0.7527], ["Si", 0.0458, 0.4835, 0.8061], ["N", 0.5167, 0.2803, 0.913], ["Si", 0.8148, 0.2656, 0.6836], ["N", 0.7858, 0.85, 0.7498], ["O", 0.3598, 0.0574, 0.8172], ["Si", 0.2042, 0.0395, 0.9386], ["N", 0.8684, 0.4036, 0.8179], ["Al", 0.6696, 0.5826, 0.6455], ["O", 0.985, 0.2535, 0.9162], ["N", 0.9371, 0.2208, 0.75], ["O", 0.7224, 0.0727, 0.9214], ["Si", 0.7626, 0.1885, 0.7448], ["Al", 0.681, 0.8174, 0.8822], ["Si", 0.2329, 0.0238, 0.8386], ["Al", 0.0698, 0.4179, 0.7416], ["N", 0.3318, 0.1674, 0.6254], ["O", 0.3209, 0.8109, 0.9294], ["O", 0.6876, 0.1357, 0.6676], ["Al", 0.4362, 0.5925, 0.8793], ["O", 0.8119, 0.8588, 0.9734], ["Al", 0.8473, 0.7457, 0.9068], ["O", 0.8555, 0.6496, 0.9642], ["O", 0.0007, 0.751, 0.9172], ["Al", 0.668, 0.1552, 0.6328], ["N", 0.058, 0.0113, 0.7198], ["O", 0.5141, 0.1744, 0.8611], ["Al", 0.8047, 0.6298, 0.8487], ["N", 0.0026, 0.4881, 0.6262], ["Al", 0.732, 0.8562, 0.6577], ["N", 0.7495, 0.2731, 0.7156], ["Si", 0.1252, 0.9175, 0.7346], ["Si", 0.8299, 0.2315, 0.9093], ["N", 0.6436, 0.8212, 0.6249], ["Al", 0.5061, 0.681, 0.9441], ["Si", 0.5172, 0.1753, 0.8253], ["O", 0.8021, 0.7505, 0.8724], ["O", 0.2646, 0.1438, 0.8607], ["O", 0.0453, 0.0082, 0.6209], ["O", 0.828, 0.4227, 0.6707], ["Al", 0.9316, 0.0253, 0.7432], ["O", 0.342, 0.1591, 0.9597], ["Al", 0.4869, 0.6531, 0.6364], ["Al", 0.4379, 0.3767, 0.7941], ["O", 0.2374, 0.4537, 0.7467], ["O", 0.0641, 0.8657, 0.676], ["N", 0.9102, 0.1214, 0.9659], ["Al", 0.3391, 0.9991, 0.6336], ["Si", 0.2268, 0.653, 0.9427], ["O", 0.7386, 0.2712, 0.7725], ["Al", 0.4961, 0.3306, 0.6388], ["O", 0.1996, 0.6969, 0.8795], ["N", 0.1741, 0.6176, 0.8258], ["Si", 0.2035, 0.8529, 0.6829], ["N", 0.5454, 0.5655, 0.9632], ["Al", 0.6278, 0.8462, 0.762], ["O", 0.8481, 0.1121, 0.8073], ["Al", 0.7722, 0.2176, 0.8051], ["Si", 0.1379, 0.7132, 0.8476], ["Si", 0.406, 0.539, 0.7438], ["O", 0.2237, 0.8864, 0.8556], ["O", 0.1802, 0.7052, 0.6717], ["O", 0.5598, 0.6843, 0.8539], ["N", 0.5056, 0.4974, 0.6242], ["Si", 0.1647, 0.1553, 0.6345], ["O", 0.6892, 0.9552, 0.8605], ["Si", 0.5039, 0.2147, 0.9449], ["Al", 0.0005, 0.3112, 0.6376], ["O", 0.4794, 0.4731, 0.7639], ["Al", 0.7147, 0.4196, 0.6995], ["O", 0.5028, 0.0281, 0.6199], ["O", 0.5194, 0.076, 0.9545], ["O", 0.4737, 0.7031, 0.75], ["O", 0.342, 0.647, 0.963], ["Al", 0.8552, 0.3908, 0.8563], ["N", 0.5796, 0.4208, 0.6729], ["O", 0.6261, 0.3522, 0.9633], ["O", 0.1696, 0.3488, 0.9607], ["N", 0.5262, 0.7068, 0.9068], ["O", 0.9632, 0.2873, 0.6737], ["O", 0.701, 0.6188, 0.8205], ["O", 0.9788, 0.6745, 0.8456], ["Al", 0.5318, 0.9554, 0.9285], ["O", 0.8069, 0.8773, 0.9151], ["O", 0.1874, 0.5375, 0.9187], ["N", 0.6218, 0.0992, 0.8258], ["Si", 0.1679, 0.0688, 0.7874], ["N", 0.7168, 0.5722, 0.7153], ["O", 0.9931, 0.7602, 0.7432], ["O", 0.2761, 0.2276, 0.7946], ["N", 0.8309, 0.6179, 0.6285], ["Al", 0.3877, 0.1665, 0.8868], ["Al", 0.0054, 0.211, 0.787], ["O", 0.4834, 0.9655, 0.8923], ["O", 0.1056, 0.1084, 0.9361], ["O", 0.045, 0.5254, 0.7737], ["Al", 0.7994, 0.6955, 0.7441], ["Al", 0.292, 0.8741, 0.8956], ["O", 0.4231, 0.5144, 0.816], ["Si", 0.5792, 0.5506, 0.6951], ["O", 0.7762, 0.2216, 0.876], ["O", 0.8345, 0.1856, 0.6205], ["Al", 0.7359, 0.4205, 0.7905], ["Si", 0.5805, 0.6647, 0.8199], ["O", 0.8009, 0.3519, 0.9206], ["N", 0.5662, 0.3261, 0.808], ["Si", 0.0476, 0.2177, 0.9443], ["Al", 0.176, 0.6631, 0.637], ["O", 0.1237, 0.8945, 0.9604], ["Si", 0.0356, 0.9929, 0.6845], ["N", 0.083, 0.6283, 0.9611]]}, "structure_after_r2scan": {"lattice_angstrom": [[9.567, 5.524, 0.0], [-9.567, 5.524, 0.0], [0.0, 0.0, 48.05]], "sites_fractional": [["Ga", 0.0001, 0.4929, 0.5843], ["Ga", 0.1666, 0.8282, 0.5826], ["Ga", 0.0048, 0.9966, 0.5836], ["Ga", 0.1686, 0.3272, 0.5854], ["Ga", 0.3342, 0.6616, 0.584], ["Ga", 0.3343, 0.1671, 0.5836], ["Ga", 0.5038, 0.4986, 0.5846], ["Ga", 0.6696, 0.8328, 0.5867], ["Ga", 0.4992, 0.9957, 0.5811], ["Ga", 0.668, 0.3296, 0.5836], ["Ga", 0.8332, 0.6576, 0.5882], ["Ga", 0.8383, 0.1647, 0.5816], ["N", 0.167, 0.6603, 0.5708], ["N", 0.3321, 0.9984, 0.57], ["N", 0.1697, 0.1644, 0.5694], ["N", 0.3344, 0.4962, 0.5711], ["N", 0.4995, 0.8285, 0.5708], ["N", 0.5024, 0.3309, 0.5704], ["N", 0.6725, 0.6664, 0.5717], ["N", 0.8362, 0.9961, 0.5711], ["N", 0.6684, 0.1629, 0.5697], ["N", 0.8357, 0.496, 0.5708], ["N", 0.9974, 0.8241, 0.5717], ["N", 0.0048, 0.3319, 0.57], ["Ga", 0.1667, 0.6653, 0.53], ["Ga", 0.3328, 0.0005, 0.5296], ["Ga", 0.1671, 0.167, 0.5297], ["Ga", 0.3333, 0.4989, 0.5305], ["Ga", 0.5003, 0.832, 0.5301], ["Ga", 0.5002, 0.3334, 0.53], ["Ga", 0.6684, 0.667, 0.5312], ["Ga", 0.8333, 0.9985, 0.5303], ["Ga", 0.6672, 0.1671, 0.5294], ["Ga", 0.8339, 0.5005, 0.5304], ["Ga", 0.9983, 0.8311, 0.5306], ["Ga", 0.0016, 0.3339, 0.5298], ["N", 0.0, 0.5, 0.5165], ["N", 0.1667, 0.8333, 0.5165], ["N", 0.0, 0.0, 0.5165], ["N", 0.1667, 0.3333, 0.5165], ["N", 0.3333, 0.6667, 0.5165], ["N", 0.3333, 0.1667, 0.5165], ["N", 0.5, 0.5, 0.5165], ["N", 0.6667, 0.8333, 0.5165], ["N", 0.5, 0.0, 0.5165], ["N", 0.6667, 0.3333, 0.5165], ["N", 0.8333, 0.6667, 0.5165], ["N", 0.8333, 0.1667, 0.5165], ["Ga", 0.0, 0.5, 0.4758], ["Ga", 0.1667, 0.8333, 0.4758], ["Ga", 0.0, 0.0, 0.4758], ["Ga", 0.1667, 0.3333, 0.4758], ["Ga", 0.3333, 0.6667, 0.4758], ["Ga", 0.3333, 0.1667, 0.4758], ["Ga", 0.5, 0.5, 0.4758], ["Ga", 0.6667, 0.8333, 0.4758], ["Ga", 0.5, 0.0, 0.4758], ["Ga", 0.6667, 0.3333, 0.4758], ["Ga", 0.8333, 0.6667, 0.4758], ["Ga", 0.8333, 0.1667, 0.4758], ["N", 0.1667, 0.6667, 0.4625], ["N", 0.3333, 1.0, 0.4625], ["N", 0.1667, 0.1667, 0.4625], ["N", 0.3333, 0.5, 0.4625], ["N", 0.5, 0.8333, 0.4625], ["N", 0.5, 0.3333, 0.4625], ["N", 0.6667, 0.6667, 0.4625], ["N", 0.8333, 1.0, 0.4625], ["N", 0.6667, 0.1667, 0.4625], ["N", 0.8333, 0.5, 0.4625], ["N", 0.0, 0.8333, 0.4625], ["N", 1.0, 0.3333, 0.4625], ["Ga", 0.1667, 0.6667, 0.4218], ["Ga", 0.3333, 1.0, 0.4218], ["Ga", 0.1667, 0.1667, 0.4218], ["Ga", 0.3333, 0.5, 0.4218], ["Ga", 0.5, 0.8333, 0.4218], ["Ga", 0.5, 0.3333, 0.4218], ["Ga", 0.6667, 0.6667, 0.4218], ["Ga", 0.8333, 1.0, 0.4218], ["Ga", 0.6667, 0.1667, 0.4218], ["Ga", 0.8333, 0.5, 0.4218], ["Ga", 0.0, 0.8333, 0.4218], ["Ga", 1.0, 0.3333, 0.4218], ["N", 0.0, 0.5, 0.4084], ["N", 0.1667, 0.8333, 0.4084], ["N", 0.0, 0.0, 0.4084], ["N", 0.1667, 0.3333, 0.4084], ["N", 0.3333, 0.6667, 0.4084], ["N", 0.3333, 0.1667, 0.4084], ["N", 0.5, 0.5, 0.4084], ["N", 0.6667, 0.8333, 0.4084], ["N", 0.5, 0.0, 0.4084], ["N", 0.6667, 0.3333, 0.4084], ["N", 0.8333, 0.6667, 0.4084], ["N", 0.8333, 0.1667, 0.4084], ["Ga", 0.0, 0.5, 0.3677], ["Ga", 0.1667, 0.8333, 0.3677], ["Ga", 0.0, 0.0, 0.3677], ["Ga", 0.1667, 0.3333, 0.3677], ["Ga", 0.3333, 0.6667, 0.3677], ["Ga", 0.3333, 0.1667, 0.3677], ["Ga", 0.5, 0.5, 0.3677], ["Ga", 0.6667, 0.8333, 0.3677], ["Ga", 0.5, 0.0, 0.3677], ["Ga", 0.6667, 0.3333, 0.3677], ["Ga", 0.8333, 0.6667, 0.3677], ["Ga", 0.8333, 0.1667, 0.3677], ["N", 0.1667, 0.6667, 0.3544], ["N", 0.3333, 1.0, 0.3544], ["N", 0.1667, 0.1667, 0.3544], ["N", 0.3333, 0.5, 0.3544], ["N", 0.5, 0.8333, 0.3544], ["N", 0.5, 0.3333, 0.3544], ["N", 0.6667, 0.6667, 0.3544], ["N", 0.8333, 1.0, 0.3544], ["N", 0.6667, 0.1667, 0.3544], ["N", 0.8333, 0.5, 0.3544], ["N", 0.0, 0.8333, 0.3544], ["N", 1.0, 0.3333, 0.3544], ["H", 0.3333, 1.0, 0.3332], ["H", 0.1667, 0.1667, 0.3332], ["H", 0.3333, 0.5, 0.3332], ["H", 0.5, 0.8333, 0.3332], ["H", 0.6667, 0.6667, 0.3332], ["H", 0.6667, 0.1667, 0.3332], ["H", 0.8333, 0.5, 0.3332], ["H", 0.0, 0.8333, 0.3332], ["H", 1.0, 0.3333, 0.3332], ["Ga", 0.009, 0.5192, 0.9976], ["Ga", 0.1653, 0.8443, 0.0024], ["Ga", 0.9683, 0.9994, 0.9962], ["Ga", 0.1669, 0.3394, 0.9984], ["Ga", 0.3356, 0.6692, 0.0017], ["Ga", 0.3284, 0.1712, 0.0009], ["Ga", 0.4992, 0.5084, 0.9996], ["Ga", 0.676, 0.8364, 0.0012], ["Ga", 0.5057, 0.0087, 0.9975], ["Ga", 0.6652, 0.3392, 0.0019], ["Ga", 0.8316, 0.6789, 0.0023], ["Ga", 0.8438, 0.171, 0.9984], ["N", 0.1735, 0.6796, 0.0141], ["N", 0.3385, 0.0068, 0.0119], ["N", 0.1569, 0.1641, 0.0109], ["N", 0.331, 0.5013, 0.014], ["N", 0.5035, 0.8403, 0.0114], ["N", 0.4951, 0.3362, 0.0137], ["N", 0.6646, 0.6677, 0.0161], ["N", 0.8244, 0.0075, 0.0173], ["N", 0.6714, 0.1726, 0.0108], ["N", 0.8359, 0.5061, 0.0127], ["N", 0.9997, 0.8434, 0.0136], ["N", 0.0029, 0.3477, 0.0115], ["Ga", 0.1672, 0.6674, 0.0545], ["Ga", 0.3348, 0.001, 0.054], ["Ga", 0.1634, 0.1654, 0.0528], ["Ga", 0.333, 0.4991, 0.0542], ["Ga", 0.5016, 0.835, 0.0534], ["Ga", 0.499, 0.3344, 0.0542], ["Ga", 0.6662, 0.6667, 0.0553], ["Ga", 0.8331, 0.0006, 0.0556], ["Ga", 0.6685, 0.1667, 0.0532], ["Ga", 0.8348, 0.501, 0.0538], ["Ga", 0.9993, 0.8353, 0.0541], ["Ga", 0.0002, 0.3353, 0.0529], ["N", 0.0, 0.5, 0.0674], ["N", 0.1667, 0.8333, 0.0674], ["N", 0.0, 0.0, 0.0674], ["N", 0.1667, 0.3333, 0.0674], ["N", 0.3333, 0.6667, 0.0674], ["N", 0.3333, 0.1667, 0.0674], ["N", 0.5, 0.5, 0.0674], ["N", 0.6667, 0.8333, 0.0674], ["N", 0.5, 0.0, 0.0674], ["N", 0.6667, 0.3333, 0.0674], ["N", 0.8333, 0.6667, 0.0674], ["N", 0.8333, 0.1667, 0.0674], ["Ga", 0.0, 0.5, 0.1081], ["Ga", 0.1667, 0.8333, 0.1081], ["Ga", 0.0, 0.0, 0.1081], ["Ga", 0.1667, 0.3333, 0.1081], ["Ga", 0.3333, 0.6667, 0.1081], ["Ga", 0.3333, 0.1667, 0.1081], ["Ga", 0.5, 0.5, 0.1081], ["Ga", 0.6667, 0.8333, 0.1081], ["Ga", 0.5, 0.0, 0.1081], ["Ga", 0.6667, 0.3333, 0.1081], ["Ga", 0.8333, 0.6667, 0.1081], ["Ga", 0.8333, 0.1667, 0.1081], ["N", 0.1667, 0.6667, 0.1214], ["N", 0.3333, 1.0, 0.1214], ["N", 0.1667, 0.1667, 0.1214], ["N", 0.3333, 0.5, 0.1214], ["N", 0.5, 0.8333, 0.1214], ["N", 0.5, 0.3333, 0.1214], ["N", 0.6667, 0.6667, 0.1214], ["N", 0.8333, 1.0, 0.1214], ["N", 0.6667, 0.1667, 0.1214], ["N", 0.8333, 0.5, 0.1214], ["N", 0.0, 0.8333, 0.1214], ["N", 1.0, 0.3333, 0.1214], ["Ga", 0.1667, 0.6667, 0.1622], ["Ga", 0.3333, 1.0, 0.1622], ["Ga", 0.1667, 0.1667, 0.1622], ["Ga", 0.3333, 0.5, 0.1622], ["Ga", 0.5, 0.8333, 0.1622], ["Ga", 0.5, 0.3333, 0.1622], ["Ga", 0.6667, 0.6667, 0.1622], ["Ga", 0.8333, 1.0, 0.1622], ["Ga", 0.6667, 0.1667, 0.1622], ["Ga", 0.8333, 0.5, 0.1622], ["Ga", 0.0, 0.8333, 0.1622], ["Ga", 1.0, 0.3333, 0.1622], ["N", 0.0, 0.5, 0.1755], ["N", 0.1667, 0.8333, 0.1755], ["N", 0.0, 0.0, 0.1755], ["N", 0.1667, 0.3333, 0.1755], ["N", 0.3333, 0.6667, 0.1755], ["N", 0.3333, 0.1667, 0.1755], ["N", 0.5, 0.5, 0.1755], ["N", 0.6667, 0.8333, 0.1755], ["N", 0.5, 0.0, 0.1755], ["N", 0.6667, 0.3333, 0.1755], ["N", 0.8333, 0.6667, 0.1755], ["N", 0.8333, 0.1667, 0.1755], ["Ga", 0.0, 0.5, 0.2162], ["Ga", 0.1667, 0.8333, 0.2162], ["Ga", 0.0, 0.0, 0.2162], ["Ga", 0.1667, 0.3333, 0.2162], ["Ga", 0.3333, 0.6667, 0.2162], ["Ga", 0.3333, 0.1667, 0.2162], ["Ga", 0.5, 0.5, 0.2162], ["Ga", 0.6667, 0.8333, 0.2162], ["Ga", 0.5, 0.0, 0.2162], ["Ga", 0.6667, 0.3333, 0.2162], ["Ga", 0.8333, 0.6667, 0.2162], ["Ga", 0.8333, 0.1667, 0.2162], ["N", 0.1667, 0.6667, 0.2295], ["N", 0.3333, 1.0, 0.2295], ["N", 0.1667, 0.1667, 0.2295], ["N", 0.3333, 0.5, 0.2295], ["N", 0.5, 0.8333, 0.2295], ["N", 0.5, 0.3333, 0.2295], ["N", 0.6667, 0.6667, 0.2295], ["N", 0.8333, 1.0, 0.2295], ["N", 0.6667, 0.1667, 0.2295], ["N", 0.8333, 0.5, 0.2295], ["N", 0.0, 0.8333, 0.2295], ["N", 1.0, 0.3333, 0.2295], ["H", 0.3333, 1.0, 0.2508], ["H", 0.1667, 0.1667, 0.2508], ["H", 0.3333, 0.5, 0.2508], ["H", 0.5, 0.8333, 0.2508], ["H", 0.6667, 0.6667, 0.2508], ["H", 0.6667, 0.1667, 0.2508], ["H", 0.8333, 0.5, 0.2508], ["H", 0.0, 0.8333, 0.2508], ["H", 1.0, 0.3333, 0.2508], ["Al", 0.6704, 0.5221, 0.9509], ["O", 0.431, 0.504, 0.7112], ["N", 0.2665, 0.0081, 0.9103], ["O", 0.5882, 0.8603, 0.9531], ["O", 0.3236, 0.6451, 0.6249], ["Si", 0.0076, 0.716, 0.9492], ["N", 0.6034, 0.6736, 0.6701], ["O", 0.1453, 0.1308, 0.6682], ["N", 0.6054, 0.8011, 0.8023], ["O", 0.2204, 0.8758, 0.7169], ["Si", 0.1517, 0.5176, 0.8849], ["Al", 0.6829, 0.9591, 0.822], ["Al", 0.2452, 0.481, 0.8282], ["O", 0.195, 0.9779, 0.7647], ["O", 0.0976, 0.9714, 0.8175], ["N", 0.1417, 0.2892, 0.624], ["O", 0.0012, 0.5033, 0.7228], ["O", 0.721, 0.5569, 0.9164], ["Al", 0.6034, 0.0602, 0.865], ["N", 0.0959, 0.3592, 0.8073], ["Al", 0.6915, 0.3957, 0.902], ["N", 0.2567, 0.4776, 0.867], ["O", 0.744, 0.4537, 0.8674], ["O", 0.9931, 0.4375, 0.8761], ["O", 0.2106, 0.8253, 0.6202], ["N", 0.6714, 0.3233, 0.6242], ["O", 0.8047, 0.5505, 0.7671], ["Al", 0.7768, 0.9504, 0.9449], ["O", 0.8759, 0.9538, 0.6756], ["O", 0.3363, 0.9777, 0.6689], ["Al", 0.9645, 0.5842, 0.7491], ["Si", 0.8354, 0.4682, 0.6365], ["O", 0.0237, 0.0665, 0.7759], ["O", 0.654, 0.0143, 0.7521], ["Si", 0.0373, 0.4748, 0.8059], ["N", 0.5118, 0.27, 0.913], ["Si", 0.8101, 0.2598, 0.6836], ["N", 0.777, 0.8416, 0.7489], ["O", 0.3511, 0.0484, 0.8174], ["Si", 0.2, 0.0312, 0.9388], ["N", 0.8594, 0.3942, 0.8175], ["Al", 0.6677, 0.5812, 0.6457], ["O", 0.9787, 0.2409, 0.9157], ["N", 0.9284, 0.2117, 0.7496], ["O", 0.7161, 0.0619, 0.9213], ["Si", 0.7535, 0.179, 0.7444], ["Al", 0.6746, 0.8086, 0.8816], ["Si", 0.2251, 0.0153, 0.8388], ["Al", 0.0607, 0.4088, 0.7414], ["N", 0.3298, 0.165, 0.6252], ["O", 0.3137, 0.8007, 0.9291], ["O", 0.6854, 0.1296, 0.6672], ["Al", 0.4267, 0.5894, 0.8789], ["O", 0.8096, 0.855, 0.9732], ["Al", 0.8401, 0.7362, 0.9066], ["O", 0.8502, 0.6428, 0.9639], ["O", 0.9948, 0.7439, 0.917], ["Al", 0.6658, 0.1527, 0.6327], ["N", 0.0534, 0.0058, 0.72], ["O", 0.5074, 0.1652, 0.861], ["Al", 0.7955, 0.6189, 0.8485], ["N", 0.0001, 0.4857, 0.626], ["Al", 0.7256, 0.853, 0.6582], ["N", 0.7418, 0.2652, 0.7152], ["Si", 0.1181, 0.9101, 0.735], ["Si", 0.8235, 0.2204, 0.909], ["N", 0.6412, 0.8165, 0.6248], ["Al", 0.5002, 0.673, 0.9437], ["Si", 0.509, 0.1664, 0.8251], ["O", 0.7931, 0.7393, 0.8724], ["O", 0.2583, 0.1353, 0.8611], ["O", 0.0455, 0.0059, 0.6204], ["O", 0.8223, 0.4161, 0.6705], ["Al", 0.9234, 0.016, 0.7431], ["O", 0.3376, 0.1519, 0.9598], ["Al", 0.4838, 0.6493, 0.6368], ["Al", 0.4288, 0.3676, 0.794], ["O", 0.2281, 0.4432, 0.7457], ["O", 0.0617, 0.8626, 0.6757], ["N", 0.9046, 0.1151, 0.9657], ["Al", 0.3368, 0.9967, 0.6339], ["Si", 0.2197, 0.6425, 0.9422], ["O", 0.7292, 0.2619, 0.7721], ["Al", 0.4941, 0.3288, 0.6388], ["O", 0.1905, 0.6873, 0.8793], ["N", 0.1652, 0.6092, 0.8256], ["Si", 0.2008, 0.8499, 0.6833], ["N", 0.5398, 0.5565, 0.9626], ["Al", 0.6194, 0.8368, 0.7616], ["O", 0.8391, 0.1032, 0.8069], ["Al", 0.7629, 0.2081, 0.8046], ["Si", 0.1292, 0.7048, 0.8474], ["Si", 0.3968, 0.5284, 0.7434], ["O", 0.2162, 0.8777, 0.8558], ["O", 0.178, 0.7026, 0.6719], ["O", 0.5517, 0.6766, 0.8537], ["N", 0.5037, 0.4953, 0.6239], ["Si", 0.1623, 0.1524, 0.6347], ["O", 0.6818, 0.9462, 0.8602], ["Si", 0.499, 0.2053, 0.9449], ["Al", 0.998, 0.308, 0.6379], ["O", 0.4688, 0.461, 0.7635], ["Al", 0.7082, 0.4131, 0.6994], ["O", 0.5003, 0.0267, 0.6197], ["O", 0.5138, 0.0665, 0.9546], ["O", 0.4651, 0.6927, 0.7497], ["O", 0.3359, 0.6387, 0.9627], ["Al", 0.8473, 0.3801, 0.8559], ["N", 0.5771, 0.4178, 0.6724], ["O", 0.6212, 0.3436, 0.9632], ["O", 0.1643, 0.3422, 0.9602], ["N", 0.5196, 0.7016, 0.9065], ["O", 0.9586, 0.2819, 0.6737], ["O", 0.6929, 0.6111, 0.8204], ["O", 0.9705, 0.6673, 0.8456], ["Al", 0.5247, 0.9438, 0.9281], ["O", 0.8008, 0.8684, 0.915], ["O", 0.1808, 0.5277, 0.9182], ["N", 0.6121, 0.0886, 0.8253], ["Si", 0.1581, 0.0598, 0.7878], ["N", 0.7115, 0.5661, 0.715], ["O", 0.9862, 0.7519, 0.7427], ["O", 0.2669, 0.2186, 0.7949], ["N", 0.827, 0.6139, 0.6281], ["Al", 0.3821, 0.1565, 0.8868], ["Al", 0.9969, 0.2023, 0.7868], ["O", 0.4761, 0.9567, 0.8922], ["O", 0.0999, 0.099, 0.9368], ["O", 0.0362, 0.5161, 0.7734], ["Al", 0.7923, 0.6883, 0.7439], ["Al", 0.2844, 0.8647, 0.8953], ["O", 0.4151, 0.5066, 0.8155], ["Si", 0.5739, 0.5449, 0.6951], ["O", 0.7685, 0.211, 0.8759], ["O", 0.8326, 0.1852, 0.62], ["Al", 0.7264, 0.4109, 0.7899], ["Si", 0.5723, 0.6569, 0.8196], ["O", 0.7962, 0.3416, 0.9206], ["N", 0.5573, 0.3164, 0.8076], ["Si", 0.0424, 0.2096, 0.9441], ["Al", 0.1733, 0.6603, 0.6374], ["O", 0.1206, 0.8853, 0.9605], ["Si", 0.0319, 0.9887, 0.6847], ["N", 0.0753, 0.6173, 0.9604]]}, "definitions": "The barrier for holes is the channel's valence edge less the insulator's, and that for electrons is the insulator's conduction edge less the channel's. By our own rule, the glass's valence edge passes over one filled level for every 20 anions, which in oxides usually puts it 0.2 to 0.7 eV under the highest, and with nitrogen can put it further. Its conduction edge passes over up to as many empty levels that are spread over fewer than ten atoms.", "run_times": ["r²SCAN and HSE06 on the channel's crystal (4 atoms): 11 s on 16 vCPUs (Intel Xeon).", "melt, quench and vibrations of the glass with PET-MAD, 6 runs (124 atoms): 3,126 to 3,215 s each on 4 vCPUs (AMD EPYC).", "r²SCAN relaxation of the glass in the DFT code, 6 runs (124 atoms): 217 to 723 s each on 16 vCPUs (AMD EPYC).", "levels of the glass in the DFT code, once with HSE06 and twice with dielectric-dependent PBE0, 6 runs (124 atoms): 172 to 326 s each on 16 vCPUs (AMD EPYC, Intel Xeon).", "melt and quench of the insulator on the channel with PET-MAD, 10 runs (312 atoms): 786 to 1,884 s each on 16 vCPUs (AMD EPYC, Intel Xeon).", "r²SCAN relaxation of the stack in the DFT code, 10 runs (402 atoms): 315 to 1,106 s each on 16 vCPUs (AMD EPYC, Intel Xeon)."]}